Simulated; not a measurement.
{"formula": "Ba6Mg7H26", "space_group": "Immm", "property": "relaxed structure and formation energy", "method": {"name": "r²SCAN", "program": "dft", "known_error": "On compounds other than oxides and halides in our tests, it missed measured formation enthalpies by 0.06 eV per atom and volumes by 1.6% on average. Its competing phases and elements may have used any of our builds. Put on one zero, their energies agreed within 0.13 meV per atom in nine of ten, but about one magnetic run in fifty ended in another state."}, "notes": ["A learned potential took the relaxation's first steps, and DFT finished it. No distortion of lower symmetry was looked for, except any that an order of spins or orbitals brings, so the crystal may be unstable against one.", "The hull is built from a list of measured and predicted phases of these elements, in the same method. Most of those were relaxed by a learned potential and then loosely by DFT, which in a few left the potential's cell as it was.", "The formation energy leaves out zero-point energy, which matters with so much hydrogen.", "A label such as Ba1 counts that element's sites, in the structure's order.", "The formation energy is relative to bcc Ba, hcp Mg and H₂ molecules.", "Our list of phases has no other structure of this formula, so none was compared.", "The gap in r²SCAN is typically 20 to 30% too narrow, by our tests."], "values": {"formation_energy_eV_per_atom": -0.494, "energy_above_hull_meV_per_atom": 0, "cohesive_energy_eV_per_atom": 2.67, "band_gap_eV": 3.55, "gap_is_direct": false, "least_direct_gap_eV": 3.84, "density_g_per_cm3": 3.31, "volume_Å3_per_atom": 13.14, "magnetic_order": "none", "dimensions_of_bonding": 3, "is_polar": false, "nearest_neighbours_Å": {"Mg–H": 1.9, "Ba–H": 2.62}, "neighbours": {"Ba1": "12 H at 2.63 to 2.92 Å [BaH₁₂ cuboctahedron]", "Ba2": "12 H at 2.62 to 3.14 Å [BaH₁₂ cuboctahedron]", "Mg1, Mg2 and Mg3": "6 H at 1.90 to 2.09 Å [MgH₆ octahedron, angles 83 to 106°]", "Mg4": "6 H (4 at 1.93, 1 at 1.97 and 1 at 2.27 Å) [MgH₆ octahedron, uneven bonds, angles 78 to 102°]", "H1": "2 Mg at 1.94 Å (94° apart) and 2 Ba at 2.99 Å", "H2": "2 Mg at 1.92 and 2.27 Å (180° apart) and 4 Ba (2 at 2.90 and 2 at 3.10 Å)", "H3": "3 Mg (2 at 1.96 and 1 at 1.97 Å)", "H4 and H7": "1 Mg at 1.90 to 1.93 Å and 3 Ba at 2.62 to 2.94 Å", "H5": "2 Mg at 1.99 and 2.09 Å (177° apart) and 4 Ba (2 at 2.92 and 2 at 3.14 Å)", "H6": "2 Mg at 1.91 and 1.93 Å (125° apart) and 2 Ba at 2.75 Å"}, "shortest_distances_of_other_pairs_Å": {"Mg–Mg": 2.84, "Ba–Mg": 3.54}, "lowest_mixture_of_other_formulas": [{"formula": "Ba2Mg3H10", "space_group": "C2/m", "share_of_atoms": 0.769, "formation_energy_eV_per_atom": -0.469, "structure_is_from": "the Materials Project"}, {"formula": "Ba2MgH6", "space_group": "P-3m1", "share_of_atoms": 0.231, "formation_energy_eV_per_atom": -0.571, "structure_is_from": "the Materials Project"}], "energy_above_that_mixture_meV_per_atom": -1}, "structure": {"cell": {"a": 5.779, "b": 11.901, "c": 14.907}, "sites": [["Ba", "4i", 0, 0, 0.144], ["Ba", "8l", 0, 0.2407, 0.3525], ["Mg", "2b", 0, 0.5, 0.5], ["Mg", "4f", 0.2546, 0.5, 0], ["Mg", "4g", 0, 0.2415, 0], ["Mg", "4j", 0.5, 0, 0.2813], ["H", "4i", 0, 0, 0.4108], ["H", "4j", 0.5, 0, 0.129], ["H", "4j", 0.5, 0, 0.4132], ["H", "8l", 0, 0.2244, 0.127], ["H", "8n", 0.2497, 0.1147, 0], ["H", "8n", 0.2645, 0.3378, 0], ["H", "16o", 0.2311, 0.3878, 0.2455]], "relaxed_in": "r²SCAN", "before_relaxation": {"source": "a calculated one from the Materials Project", "space_group": "Immm", "cell": {"a": 5.798, "b": 11.94, "c": 14.944}, "sites": [["Ba", "4i", 0, 0, 0.1438], ["Ba", "8l", 0, 0.2405, 0.3525], ["Mg", "2b", 0, 0.5, 0.5], ["Mg", "4f", 0.2541, 0.5, 0], ["Mg", "4g", 0, 0.2419, 0], ["Mg", "4j", 0.5, 0, 0.2819], ["H", "4i", 0, 0, 0.4112], ["H", "4j", 0.5, 0, 0.1287], ["H", "4j", 0.5, 0, 0.4133], ["H", "8l", 0, 0.2251, 0.1268], ["H", "8n", 0.2498, 0.1147, 0], ["H", "8n", 0.2639, 0.338, 0], ["H", "16o", 0.2303, 0.3883, 0.2452]]}}, "notes_on_the_results": {"notes": ["Through its 12 H, Ba1 shares faces with 5 Ba and 6 Mg, edges with 2 Ba, and corners with 6 Ba. Through its 12 H, Ba2 shares faces with 3 Ba and 4 Mg, edges with 3 Ba and 2 Mg, and corners with 6 Ba and 2 Mg. Through its 6 H, each Mg shares faces with 0 to 8 Ba, edges with 0 to 4 Ba and 0 to 2 Mg, and corners with 0 to 4 Ba and 3 to 6 Mg (Mg–H–Mg 125 to 180°).", "The relaxed crystal is itself among the listed phases, one from the Materials Project, and the Materials Project or the COD lists a sample in its space group.", "No moments survive from a start with parallel spins.", "The band gap is indirect, from a point near k = (0.56, 0.2, 0) to a point near k = (0, 0.53, 0). The least direct gap lies at a point near k = (0.42, 0.01, 1). Here k is in the reciprocal axes of the conventional cell."]}, "run_times": {"relaxation_and_ground_state": ["The learned potential PET-MAD, first guess at the structure, which DFT may not use (39 atoms): 12 s on 4 vCPUs (AMD EPYC).", "r²SCAN single point, 2 runs (39 atoms): 9 s (24 k-points, spin-polarised) and 10 s (80 k-points) on 16 vCPUs (AMD EPYC).", "r²SCAN relaxation (39 atoms, 24 k-points, 5 steps): 8 s on 16 vCPUs (AMD EPYC).", "r²SCAN single point with band energies, 3 runs (39 atoms, 24 k-points): from 9 s (bands at 34 k-points) to 13 s (bands at 60 k-points) on 16 vCPUs (AMD EPYC), summing to 31 s.", "Together these used 16 vCPU-minutes."]}}